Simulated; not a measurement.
{"formula": "Sc3HfNi8", "space_group": "R3m", "property": "Bader charges", "method": {"name": "r²SCAN, with Bader's analysis of the density", "program": "our DFT code", "known_error": "In our tests on over 100 crystals, our DFT code's and VASP's mean charges of an element differed by 0.01 e in the median, and by about 0.3 e at most, in perchlorates, where our DFT code's match a calculation with all the electrons."}, "notes": ["Sites are numbered by element in the order of the structure's list, and are given only where an element's atoms differ by 0.05 e or more.", "A Bader charge is not an oxidation state: in a salt it's usually smaller, and in an alloy it also counts how the atoms share the space.", "Our own script averages the atoms' charges, and gives any maximum of the density on a bond between two like atoms of a non-metal or metalloid to those atoms.", "Electrons between the atoms, as in an electride, count as an atom's unless the density has a maximum there.", "The values leave out spin–orbit coupling."], "values": {"mean_charges_e": {"Sc": 1.5, "Hf": 1.44, "Ni": -0.74}, "charges_of_unlike_sites_e": {"Ni1": -0.71, "Ni2": -0.77, "Ni3": -0.74, "Ni4": -0.74}, "mean_basin_volumes_Å3": {"Sc": 10.6, "Hf": 14.2, "Ni": 14.3}}, "structure": {"cell": {"a": 4.844, "c": 23.727}, "sites": [["Sc", "3a", 0, 0, 0], ["Sc", "3a", 0, 0, 0.1247], ["Sc", "3a", 0, 0, 0.4964], ["Hf", "3a", 0, 0, 0.6218], ["Ni", "3a", 0, 0, 0.3108], ["Ni", "3a", 0, 0, 0.8106], ["Ni", "9b", 0.1656, 0.8344, 0.8948], ["Ni", "9b", 0.1675, 0.8325, 0.3933]], "relaxed_in": "r²SCAN", "starting_structure": "a calculated one from the Alexandria database"}, "ground_state": {"method": "r²SCAN", "program": "our DFT code", "energy_above_hull_meV_per_atom": 11, "magnetic_order": "none"}, "run_times": {"this_property": ["Our DFT code, r²SCAN single point with Bader charges (12 atoms, 500 k-points): 78 s on 4 vCPUs (AMD EPYC)."]}}